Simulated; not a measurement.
{"what": "The passage of one Cu atom through monolayer h-BN with a single B vacancy whose 3 rim atoms are replaced by O.", "series": ["Metals through monolayer h-BN with a single B vacancy whose 3 rim atoms are replaced by O (the metal changes)", "Cu through openings in monolayer h-BN (the opening changes)"], "method": "Plane-wave PAW DFT in our DFT code, with a smooth cutoff about 540 eV, Gaussian smearing of 0.01 eV, a dipole correction and a search for lower electronic states at each minimum and top. Structures, and every value that names no other method, are from r²SCAN+rVV10 on Γ alone, at its own lattice constant. The values of HSE06+rVV10, rev-vdW-DF2, RPBE are single points at those structures, and not their own minima or saddles. HSE06's rVV10 has our DFT code's own fitted damping. RPBE has no dispersion. The periodic cell is neutral, with one guest, and the sheet free-standing, with no substrate, metal film or field. Energies are static, with no zero-point or thermal terms, and with collinear spin and no spin–orbit coupling.", "search": "The learned potential PET-MAD-S 1.6 proposed the structures: it dropped the atom on up to ten spots of each face (or of one, where they're alike) and put it at 16 random places in the sheet, all within 2.3 Å of the defect's middle, and relaxed 10 ways through, of which 1 had its minima relaxed in DFT. The minima and tops given here were then relaxed in r²SCAN+rVV10, with every atom free and the cell fixed, the tops by a climbing elastic band. The atom was also dropped into the widest channel in r²SCAN+rVV10 itself. The path is the lowest over all those hops, which may be joined through copies by symmetry. Hops that looked far lower than the highest weren't climbed. No path was tried on which the atom stays behind in place of one of the sheet's, so a lower route may exist.", "lab_check": "The barriers are unchecked, as we found no measured one for a metal's passage through a known opening. Against related measurements, mostly on supported sheets or bulk crystals, r²SCAN+rVV10 missed two of our marks. Taking a top under the free atom's energy plus 0.3 eV as passable, it gave 4 of 5 reported outcomes (3 of them inferred with DFT's help), but not the only one that was blocked, Au at bilayer silica. For K on graphene it gave a binding 46% (0.46 eV) stronger, and a height just over 7% lower, than those on graphite, against marks of 25% and 7%. It met our marks on 6 bond lengths in graphene's holes (1.2% off on average; 4 are EXAFS fits of N-doped carbon powders) and on adatoms' sites and magnetism (5 of 6 right, but not Co's site).", "known_errors": "The search can miss a lower path or minimum. A second one, with other random starts and twice the effort, moved 5 of 58 random cases' barriers by over 0.1 eV: one down by 0.4 eV (53%), and four up by 8 to 14%. Another learned potential led DFT to a barrier over 0.1 eV lower in 2 of 27 (by 4 to 5%), and to such a deeper minimum in 1 of 28 (by 7% of its binding). Cells about twice as large moved 10 barriers by 0.05 eV on average (1.5% of their mean, but 45% of the smallest), and their binding energies by up to 7%, though the cases that depend most on the k-mesh weren't among them. In 4 cases VASP, on the same structures, differed by up to 0.02 eV in the barrier (at most 8%) and up to 0.13 eV in the binding energy (29% of that one).", "definitions": "A minimum counts if the guest has pulled none of the sheet's atoms from its place and lies within 3.1 Å of the defect's axis, or else only where no other was found. A landing is the lowest such one that an atom dropped from that side relaxed into, which can lie within the sheet, or at which the proposed paths stopped at over 0.5 Å from the middle on that side, if the way from there has the same top. A barrier is the path's top over that landing, so it leaves out the energy to get away again afterwards. The binding energy is the free atom's and the empty sheet's, less that of the deepest minimum that counts, which needn't lie on the path. A height is over the sheet's middle plane, as that lies about the atom. The solid metal is fcc Cu.", "empty_sheet": {"cell": "O3B35N33", "unstrained_lattice_constant_A": 2.499, "faces_are_alike": true, "widest_straight_channel_radius_to_the_nuclei_A": 1.54, "buckling_A": 0.01, "cell_moment_muB": {"r²SCAN+rVV10": 0.0, "HSE06+rVV10": 0.0, "rev-vdW-DF2": 0.0, "RPBE": 0.0}, "highest_filled_and_lowest_empty_level_from_the_upper_vacuum_eV": {"r²SCAN+rVV10": [-6.14, -0.83], "HSE06+rVV10": [-6.69, -1.02]}, "about": "This is the lowest form that was found from starts near the plain cut. One whose atoms have hopped to other sites could be lower.", "largest_move_as_the_opening_relaxed_A": 0.1}, "free_atom_moment_muB": {"r²SCAN+rVV10": 1.0, "HSE06+rVV10": 1.0, "rev-vdW-DF2": 1.0, "RPBE": 1.0}, "energies": {"barrier_from_above_eV": {"r²SCAN+rVV10": 2.39, "HSE06+rVV10": 2.54, "rev-vdW-DF2": 2.43, "RPBE": 2.51}, "binding_energy_eV": {"r²SCAN+rVV10": 0.61, "HSE06+rVV10": 0.28, "rev-vdW-DF2": 0.28, "RPBE": -0.28}, "top_over_the_free_atom_eV": {"r²SCAN+rVV10": 1.78, "HSE06+rVV10": 2.27, "rev-vdW-DF2": 2.15, "RPBE": 2.79}, "deepest_minimum_over_the_solid_metal_eV": {"r²SCAN+rVV10": 3.53}, "top_over_the_solid_metal_eV": {"r²SCAN+rVV10": 5.92}, "deepest_minimum_over_an_adatom_on_the_perfect_sheet_eV": {"r²SCAN+rVV10": -0.03, "HSE06+rVV10": -0.02, "rev-vdW-DF2": 0.06, "RPBE": 0.17}, "top_over_an_adatom_on_the_perfect_sheet_eV": {"r²SCAN+rVV10": 2.36, "HSE06+rVV10": 2.52, "rev-vdW-DF2": 2.5, "RPBE": 2.68}}, "agreement": {"barrier_from_above": "The 4 functionals span 0.15 eV (6% of r²SCAN+rVV10's value), and agree on the sign.", "binding_energy": "The 4 functionals span 0.89 eV (146% of r²SCAN+rVV10's value), and differ in sign.", "top_over_the_free_atom": "The 4 functionals span 1.01 eV (57% of r²SCAN+rVV10's value), and agree on the sign."}, "rates": {"about": "log₁₀ of the passages a second of an atom at the upper landing, by Arrhenius's law with an assumed, and not calculated, attempt frequency of 10¹³ per second. It leaves out getting away on the far side, and the atom's leaving by easier ways.", "at_100_C": {"r²SCAN+rVV10": -19.3, "HSE06+rVV10": -21.3, "rev-vdW-DF2": -19.8, "RPBE": -20.9, "spread_in_decades": 2.0}, "at_400_C": {"r²SCAN+rVV10": -4.9, "HSE06+rVV10": -6.0, "rev-vdW-DF2": -5.2, "RPBE": -5.8, "spread_in_decades": 1.1}}, "landing_from_above": {"height_A": 1.77, "nearest_neighbours_A": {"O": [2.33, 2.35, 2.35]}, "guest_hirshfeld_moment_muB": 0.79, "guest_bader_charge_e": 0.04, "largest_move_of_a_sheet_atom_A": 0.01, "cell_moment_muB": {"r²SCAN+rVV10": 1.0, "HSE06+rVV10": 1.0, "rev-vdW-DF2": 1.0, "RPBE": 1.0}, "highest_filled_and_lowest_empty_level_from_the_upper_vacuum_eV": {"r²SCAN+rVV10": [-3.68, -2.15], "HSE06+rVV10": [-3.64, -1.94]}}, "top_of_the_path": {"height_A": -0.52, "nearest_neighbours_A": {"O": [1.84, 1.91, 1.91], "B": [2.28, 2.28]}, "guest_hirshfeld_moment_muB": 0.13, "guest_bader_charge_e": 0.68, "largest_move_of_a_sheet_atom_A": 1.41, "cell_moment_muB": {"r²SCAN+rVV10": 1.0, "HSE06+rVV10": 1.0, "rev-vdW-DF2": 1.0, "RPBE": 1.0}, "highest_filled_and_lowest_empty_level_from_the_upper_vacuum_eV": {"r²SCAN+rVV10": [-2.74, -1.32], "HSE06+rVV10": [-3.12, -1.21]}, "energy_of_bending_the_sheet_alone_eV": 2.89}, "path": {"about": "From above to below, in r²SCAN+rVV10. Energies count from the landing from above, and the images' include the smearing's entropy.", "steps": [{"minimum_eV": 0.0, "height_A": 1.77, "nearest_neighbours_A": {"O": [2.33, 2.35, 2.35]}}, {"hop": "climbed", "top_eV": 2.39, "images_height_A": [1.77, 1.68, 1.3, 0.37, -0.52, -1.22, -1.75, -1.77], "images_eV": [0.0, 0.06, 0.38, 1.55, 2.39, 1.15, 0.07, 0.0], "images_cell_moment_muB": [1.0, 1.0, 1.0, 1.0, 1.0, 1.0, 1.0, 1.0]}, {"minimum_eV": 0.0, "height_A": -1.77, "nearest_neighbours_A": {"O": [2.33, 2.35, 2.35]}}], "crosses_this_far_from_the_axis_A": 0.6}, "structures": {"about": "Cartesian positions in Å, from r²SCAN+rVV10, of the guest and of 24 of the sheet's atoms about its way.", "cell": [[14.996, 0.0, 0.0], [-7.498, 12.987, 0.0], [0.0, 0.0, 14.0]], "empty": ["O 1.34 -0.77 0.00", "B -1.22 2.17 0.00", "O 0.00 1.54 0.00", "N -1.25 3.62 0.00", "B 1.27 -2.14 0.00", "N 2.51 -2.89 0.00", "B 2.49 -0.03 0.00", "N 3.76 -0.73 0.00", "B 1.22 2.17 0.00", "N 2.46 1.42 0.00", "B 0.00 4.34 0.00", "N 1.25 3.62 0.00", "B 3.76 -2.17 0.00", "B 3.72 2.15 0.00", "N -3.76 -0.73 0.00", "B -3.76 -2.17 0.00", "N -2.51 -2.89 0.00", "B -2.49 -0.03 0.00", "O -1.34 -0.77 0.00", "B -3.72 2.15 0.00", "N -2.46 1.42 0.00", "B 0.00 -4.30 0.00", "B -1.27 -2.14 0.00", "N 0.00 -2.84 0.00"], "landing_from_above": ["Cu 0.00 0.01 1.76", "O 1.33 -0.77 -0.01", "B -1.23 2.18 0.00", "O 0.00 1.54 0.00", "N -1.25 3.62 0.00", "B 1.27 -2.15 -0.01", "N 2.51 -2.89 -0.01", "B 2.50 -0.03 -0.01", "N 3.76 -0.73 -0.01", "B 1.23 2.18 0.00", "N 2.46 1.42 -0.02", "B 0.00 4.34 0.00", "N 1.25 3.62 0.00", "B 3.76 -2.17 0.00", "B 3.73 2.15 -0.01", "N -3.76 -0.73 0.00", "B -3.76 -2.17 0.00", "N -2.51 -2.89 0.00", "B -2.50 -0.03 0.00", "O -1.33 -0.77 0.00", "B -3.73 2.15 -0.01", "N -2.46 1.42 -0.01", "B 0.00 -4.30 -0.01", "B -1.27 -2.15 0.00", "N 0.00 -2.84 -0.02"], "top_of_the_path": ["Cu 0.23 -0.13 -0.72", "O 1.73 -1.00 -1.34", "B -1.26 2.21 0.11", "O -0.01 1.60 0.05", "N -1.26 3.64 0.12", "B 1.36 -2.08 -0.35", "N 2.53 -2.89 -0.02", "B 2.48 -0.14 -0.35", "N 3.76 -0.75 -0.02", "B 1.26 2.20 -0.09", "N 2.44 1.39 -0.27", "B 0.00 4.35 0.07", "N 1.25 3.63 -0.03", "B 3.78 -2.18 0.03", "B 3.71 2.13 -0.17", "N -3.78 -0.72 0.12", "B -3.76 -2.17 0.07", "N -2.52 -2.90 -0.03", "B -2.55 -0.02 0.11", "O -1.40 -0.79 0.05", "B -3.75 2.16 0.13", "N -2.47 1.43 0.13", "B 0.01 -4.28 -0.17", "B -1.28 -2.19 -0.09", "N 0.01 -2.81 -0.27"]}, "run_times": ["relaxation with r²SCAN+rVV10 in our DFT code (2 atoms): 4 s on 8 vCPUs (AMD EPYC).", "starting structures, relaxed by the learned potential PET-MAD-S 1.6 (71 atoms): 59 s on 4 vCPUs (AMD EPYC).", "r²SCAN+rVV10 relaxations in our DFT code, with searches for lower electronic states, 8 runs (71 to 72 atoms): 30 to 86 s each on 16 vCPUs (AMD EPYC).", "a search for resting places and paths, by the learned potential PET-MAD-S 1.6 (72 atoms): 481 s on 8 vCPUs (AMD EPYC).", "r²SCAN+rVV10 climbing elastic band in our DFT code, with a search for lower electronic states at its top (72 atoms): 488 s on 16 vCPUs (AMD EPYC).", "single points in our DFT code, with searches for lower electronic states, by r²SCAN+rVV10, rev-vdW-DF2, RPBE, 4 runs (1 to 72 atoms): 39 to 157 s each on 16 vCPUs (AMD EPYC).", "HSE06+rVV10 single point in our DFT code, started from r²SCAN+rVV10's, with searches for lower electronic states, 4 runs (1 to 72 atoms): 20 to 27 s each on one H200.", "single points in our DFT code, with searches for lower electronic states, by r²SCAN+rVV10 (71 atoms): 21 s on 16 vCPUs (AMD EPYC).", "r²SCAN+rVV10 relaxation of the solid metal in our DFT code (1 atoms): 9 s on 8 vCPUs (AMD EPYC)."]}